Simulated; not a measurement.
{"formula": "UAl2", "space_group": "Fd-3m", "property": "magnetic ground state among collinear orders", "method": {"name": "r²SCAN", "program": "dft", "known_error": "On compounds of Ce, Yb and the actinides in our tests, it told rightly whether a magnet has a net moment or is an antiferromagnet in 29 of 41, and gave moments to 30 of 43 that have no magnetic order."}, "notes": ["The moments are spins alone, and a site's is that within a sphere whose radius is about 0.4 of its atom's shortest bond.", "The values with spin–orbit coupling rest on a further run, with no atom moved and the spins started along c. All the others leave it out.", "A partly filled 5f shell has several states in r²SCAN, and a calculation can end in one that is up to 0.1 eV per atom above the lowest, with another gap and another ranking of the magnetic orders. In our tests, r²SCAN's volumes for metals with moments on uranium ran from 4% too small to 7% too large.", "The moments on uranium are the spins alone, without the orbital moment, which opposes the spin and is usually as large or larger. The real moments on uranium, and their order, may be quite different, and in many such metals they vanish.", "The fillings of the 5f orbitals in these states weren't compared, so some of the difference between them may not be a coupling of the spins.", "DFT can miss strong correlation in the 5f bands of uranium, so the real states at the Fermi level may be quite different.", "r²SCAN can give a metal moments that are too large, or that the real one lacks, and can choose the wrong order."], "caution": "Some of these results are doubtful; see the notes after them.", "structure": {"origin_choice": 2, "cell": {"a": 7.791}, "sites": [["U", "8a", 0.125, 0.125, 0.125], ["Al", "16d", 0.5, 0.5, 0.5]], "relaxed_in": "r²SCAN", "starting_structure": "a calculated one from the Materials Project"}, "values": {"magnetic_order": "antiferromagnetic", "kind_of_order_is_decided_in_this_method": true, "net_moment_μB_per_formula_unit": 0.0, "site_moments_μB": {"U": [2.43, -2.43]}, "with_spin_orbit": {"sizes_of_spin_moments_μB": {"U": 2.22}}, "without_it_on_the_same_k_points": {"sizes_of_spin_moments_μB": {"U": 2.43}}, "list_of_orders": [{"order": "the ground state's order (spins opposed in all of the U–U pairs at 3.34 Å)", "energy_meV_per_magnetic_atom": -162}, {"order": "spins opposed in 3/4 of the U–U pairs at 3.34 Å", "energy_meV_per_magnetic_atom": -151}, {"order": "spins opposed in 1/4 of the U–U pairs at 3.34 Å", "energy_meV_per_magnetic_atom": -141}, {"order": "spins opposed in half of the U–U pairs at 3.34 Å", "energy_meV_per_magnetic_atom": -123}, {"order": "parallel spins", "energy_meV_per_magnetic_atom": 0}]}, "ground_state": {"method": "r²SCAN", "program": "dft", "energy_above_hull_meV_per_atom": 0}, "notes_on_the_results": {"notes": ["By their coarse meshes of k-points, the list's energies can be several meV off.", "Spins are opposed in all of the U–U pairs at 3.37 Å. The spins form alternating (100) layers, 1.9 Å apart.", "This is the lowest state found from six collinear starts. The list's distances and energies, per U, are from rougher runs with fewer k-points, on the structure relaxed from parallel spins. With the two compared states relaxed and with the full k-points, this state lies 185 meV per U below parallel spins. The list leaves out the state without moments, which lies at +317.", "Spin–orbit coupling takes the ground state's density of states at the Fermi level from 0.87 to 1.51 per eV per atom. So large a change may come from a sharp peak, and is then unreliable."]}}